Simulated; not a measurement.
{"step": "Ru(C2H5)Cp(CO)2* → Ru(cyclo[CCHCHCHCH])(C2H5)(CO)2* + H*", "covered_by": "H*, 12 in the cell, or 7.5 a nm²", "abbreviations": {"Cp": "cyclopentadienyl, C5H5"}, "face": "Ru(0001)", "about": "Part of a network of reactions for the thermal atomic layer deposition of Ru on itself. The slab was cut from the crystal at rev-vdW-DF2's lattice (a = 2.711, c = 4.276 Å), and is 6.4 Å thick, with its lowest 50% of atoms held. In rev-vdW-DF2's tests of this slab with Cl, CO and an adatom, a finer k-mesh than the energies' moved an energy of adsorption by up to 0.01 eV (0.5%), a wider cell (where the site was the same) by 0.01 eV (0.6%), and more held layers by 0.07 eV (3.3%), where the percentages are of those energies' mean size.", "method": "Plane-wave PAW DFT in our DFT code. rev-vdW-DF2 made the structures and vibrations, from starts that learned potentials proposed, and r²SCAN+rVV10, optB88-vdW and RPBE are single points on those structures. optB88-vdW is close kin to rev-vdW-DF2, so their agreement shows little. RPBE has no dispersion, so it binds large fragments too weakly, to the slab and to each other. A star marks what is adsorbed. Energies are electronic, with no zero-point energy unless they say so. PET-MAD ran with D3 dispersion. The slab is Ru100, with its lowest 50 atoms held, in a cell of 1.59 nm² by 25 Å, with a dipole correction. Its k-mesh is 2×2 shifted for structures and 3×3 shifted for energies, which are extrapolated from a Gaussian smearing of 0.2 eV. Each energy had a search for lower electronic states. rev-vdW-DF2's also tested for a magnet, and the other methods have spin only where it found one. In a bond or a structure the slab's atoms are marked (s) and the layer's (l), and z is from the slab's highest atom under the layer alone. Atoms count as bonded within 1.22 times the sum of their covalent radii plus 0.1 Å, and hollows of different stacking aren't told apart. Wavenumbers are with the slab held still, so by the reduced mass the stretch of a bond to one of its atoms is too low, by up to about half where that atom is much the lighter. The layer is held still too, so the stretch of a heavy atom's bond to one of its light atoms can be several times too low. The layer's copies are spectators, and whatever the equation names is added to them. Every structure has that same count, which stay whole on the slab but are arranged anew, and its energy is taken against the layer alone, as its own search arranged it, which needn't be the lowest way. What is added can squeeze the spectators into the rest of a small cell, which can cost more than on a wide face at this coverage. Only a metal atom that is added, bare or in a complex, may bond to spectators, and not if one of its ligands is their like. Any other bond to one counts as another species, and so as another step. Whether such a layer would form, or last at a process's temperature, isn't tested here. Each reactant and product is at its lowest found, in a cell of its own with the whole layer. But Ru(C2H5)Cp(CO)2* was sought by landing the free molecule, so a lower form may lie behind a barrier. A path may pass through such a form, and the values still count from the given one.", "the_layer_alone_in_rev-vdW-DF2": {"copies_by_their_bonds": {"H to 3 Ru": 12}}, "search": "The learned potential PET-MAD began 18 scans and 40 guesses with the bonds half made, tried tops in 64 further arrangements of the spectators, and refined the lowest. DFT tried 3 of its lowest paths, and a lower one may exist. Moves between sites, of the spectators too, are taken to be faster than the step.", "known_errors": ["Against 15 barriers of small molecules on Ru, Rh, Ir and NiAl, derived from measurements (three are those of functionals that match molecular beams, one of them RPBE), the mean absolute error was 0.41 eV (46% of the mean size) in rev-vdW-DF2, 0.50 (55%) in r²SCAN+rVV10, 0.35 (39%) in optB88-vdW and 0.16 (18%) in RPBE. On average rev-vdW-DF2 put the 7 from the gas 0.56 eV (77%) too low, the 5 splittings on the surface 0.29 eV (31%) too low and the 3 recombinations 0.28 eV (22%) too high. In rev-vdW-DF2, 29 differences between them of over 0.2 eV (0.87 on average) were 58% off, and 86% had the right sign. So rev-vdW-DF2 missed our pass mark (0.2 eV and 25%, with differences under 50% off and 85% right in sign). RPBE met it. Trends between faces are barely tested. No measured case had a halogen, a precursor or a large ligand, or was on Mo or a silicide.", "In all 26 whole reactions that were checked against tabulated enthalpies (of metal halides, carbonyls and RuO₄), all four methods put the way from the gaseous precursor to the film too far uphill, by a mean 1.6 to 1.9 eV a molecule (47% to 57% of the mean size). Their spread doesn't show this error, and how it's shared among the steps is unknown.", "That check is of clean faces. Among spectators only two values were checked, water's binding among O on Ru and CO's barrier to burning among O on Rh (with 0.44 of a layer, against the measured 0.5), and the mean absolute error was 0.18 eV (20% of the mean size) in rev-vdW-DF2, 0.33 (37%) in r²SCAN+rVV10, 0.18 (21%) in optB88-vdW and 0.27 (30%) in RPBE. These are too few for a pass.", "A lower arrangement may exist. A fragment that is no step's reactant has seldom had such a start.", "Of 161 random states and tops on covered faces, a search twice as long from another seed found one lower by over 0.1 eV for 29 (18%), by 1.12 eV at most, and only a higher one for 25. It found one for 1 of the 2 that had none.", "In 14 random cases with no spin in the narrower cells, VASP's r²SCAN+rVV10 gave the saddles' heights over their two ends within 0.008 eV of this program's on average (1.0% of their mean size), and 0.04 eV at worst."], "outcome": "The top is a saddle that was converged on DFT's forces, with a negative curvature along its mode. DFT relaxations from its two sides gave the structures before and after it. Those could stop at 0.05 eV/Å, so either may be a shelf and no true minimum.", "top_above_the_reactants_eV": {"covered": {"rev-vdW-DF2": 0.2, "r²SCAN+rVV10": 0.16, "optB88-vdW": 0.31, "RPBE": 0.5, "range": "0.34 eV, 116% of their mean size (0.15 eV without RPBE)"}, "clean": {"rev-vdW-DF2": 0.19, "r²SCAN+rVV10": 0.15, "optB88-vdW": 0.3, "RPBE": 0.49}}, "top_above_the_free_molecule_eV": {"covered": {"rev-vdW-DF2": -2.4, "r²SCAN+rVV10": -2.92, "optB88-vdW": -2.14, "RPBE": 0.46, "range": "3.38 eV, 171% of their mean size (0.78 eV without RPBE)", "signs": "differ, but only by RPBE's"}, "clean": {"rev-vdW-DF2": -2.62, "r²SCAN+rVV10": -3.17, "optB88-vdW": -2.34, "RPBE": 0.15}}, "rise_of_the_top_from_the_clean_face_eV": {"rev-vdW-DF2": 0.22, "r²SCAN+rVV10": 0.25, "optB88-vdW": 0.21, "RPBE": 0.31, "range": "0.10 eV, 40% of their mean size (0.04 eV without RPBE)", "signs": "agree"}, "entrance": "PET-MAD pressed the molecule through the layer onto the slab and lifted it off in several ways, and DFT relaxed only the highest point of the lowest one or two, with the height of its centre held and springs that keep its bonds from stretching far, which can raise it. A point whose layer then moved by over 0.8 Å is passed over, so the easiest way in may be lower. It lay 2.0 Å from the slab, and at -0.54 eV against the free molecule in rev-vdW-DF2. So no clear barrier over the gas was seen, but the potential may hide one further in. In rev-vdW-DF2 it takes 1.1 eV/Å to hold it there, so it's on a steep slope, and the top lies elsewhere. The layer moved by up to 0.4 Å in that relaxation, so a point further in may lie higher.", "rates": {"about": "By transition-state theory, at kT/h over the highest in free energy of the top and the two sides, with no tunnelling, diffusion or count of equivalent paths. Where two fragments meet, a constant is per site, and is to be multiplied by both coverages. The adsorbate's atoms vibrate harmonically on a rigid slab, with imaginary modes and those under 50 cm⁻¹ raised to that, which understates the entropy of what is loosely bound. They leave out the layer's own vibrations and the entropy of its arrangements. The products apart have no energy here, so no rise to them is counted.", "°C": [200, 300, 400], "forward": {"rev-vdW-DF2_zero_point_change_to_the_top_eV": -0.18, "rev-vdW-DF2_prefactor_over_the_top_at_300_°C_per_s": "3.6e+12", "log10_rate_constant_per_s": {"rev-vdW-DF2": [12.3, 12.4, 12.5], "r²SCAN+rVV10": [12.7, 12.8, 12.8], "optB88-vdW": [11.1, 11.5, 11.7], "RPBE": [9.1, 9.8, 10.2], "range": [3.6, 3.0, 2.6], "range_without_RPBE": [1.6, 1.3, 1.1]}}, "from_the_gas": {"about": "Of an ideal gas that is trapped at every collision, and then either leaves or takes this step, on 15 sites a nm². It assumes a free way to where the path begins, which may be a ready hole in the layer, so the real chance may be orders of magnitude lower.", "collisions_per_site_and_s_at_10_Pa": [5100.0, 4600.0, 4300.0], "log10_chance_per_collision_if_the_way_in_is_free": {"rev-vdW-DF2": [0.0, 0.0, 0.0], "r²SCAN+rVV10": [0.0, 0.0, 0.0], "optB88-vdW": [0.0, 0.0, 0.0], "RPBE": [-10.4, -9.7, -9.2], "range": [10.4, 9.7, 9.2], "range_without_RPBE": [0.0, 0.0, 0.0]}}}, "in_rev-vdW-DF2": {"apart": {"Ru(C2H5)Cp(CO)2*": "Ru to 3 Ru; C to 3 Ru (×2); O to 1 Ru (×2)", "H*": "H to 3 Ru"}, "along_the_path": {"before": {"eV_against_the_top_on_the_structures_mesh": -0.17, "parting_C17–H18_Å": 1.12, "bonded": "Ru to 3 Ru; H to 1 Ru; C to 3 Ru (×2); O to 1 Ru (×2)"}, "top": {"eV_against_the_top_on_the_structures_mesh": 0.0, "parting_C17–H18_Å": 1.48, "bonded": "Ru to 3 Ru; C to 1 Ru; H to 1 Ru; C to 3 Ru (×2); O to 1 Ru (×2)"}, "after": {"eV_against_the_top_on_the_structures_mesh": -0.55, "parting_C17–H18_Å": 2.46, "bonded": "Ru to 3 Ru; C to 1 Ru; H to 3 Ru; C to 3 Ru (×2); O to 1 Ru (×2)"}}, "at_the_top": {"bonds_to_the_slab_Å": {"Ru1–Ru(s)": [2.76, 2.77, 2.84], "C17–Ru(s)": [2.1], "H18–Ru(s)": [1.7], "C19–Ru(s)": [2.21, 2.23, 2.27], "O20–Ru(s)": [2.16], "C21–Ru(s)": [2.2, 2.24, 2.27], "O22–Ru(s)": [2.16]}, "own_bonds_Å": {"Ru1–C2": 2.22, "C2–C5": 1.51, "Ru1–C9": 2.33, "Ru1–C11": 2.25, "C9–C11": 1.42, "Ru1–C13": 2.25, "C11–C13": 1.44, "Ru1–C15": 2.33, "C13–C15": 1.42, "Ru1–C17": 2.36, "C9–C17": 1.45, "C15–C17": 1.45, "Ru1–C19": 1.98, "C19–O20": 1.25, "Ru1–C21": 1.98, "C21–O22": 1.25}, "bader_charge_e": -1.0, "bader_charges_e": {"Ru1": 0.71, "C2": -0.11, "C5": 0.03, "C9": -0.09, "C11": -0.1, "C13": -0.1, "C15": -0.09, "C17": -0.22, "C19": 0.4, "O20": -1.06, "C21": 0.4, "O22": -1.06}, "work_function_eV": {"the_layer_alone": 5.31, "with_it": 4.52}, "wavenumbers_cm-1": "830i 59 74 83 102 121 125 156 163 184 186 248 266 272 274 297 301 329 335 350 365 400 414 432 458 465 559 565 590 673 803 808 816 822 868 891 942 950 983 1020 1028 1045 1100 1152 1159 1239 1269 1332 1351 1375 1389 1408 1413 1423 1433 1437 1675 2906 2961 2976 3004 3032 3114 3114 3145 3156", "to_the_nearest_spectators_Å": ["H10–H(l) 2.39", "H16–H(l) 2.48", "H8–H(l) 2.59"], "structure_Å": "Ru1 0.00 0.00 2.34; C2 1.38 0.84 3.86; H3 0.72 1.51 4.43; H4 1.62 -0.04 4.48; C5 2.65 1.56 3.47; H6 3.35 0.93 2.92; H7 3.16 1.89 4.39; H8 2.46 2.47 2.88; C9 -1.07 -1.99 2.88; H10 -0.70 -2.97 2.60; C11 -0.70 -1.28 4.05; H12 -0.02 -1.63 4.82; C13 -1.44 -0.04 4.07; H14 -1.41 0.71 4.85; C15 -2.25 -0.01 2.91; H16 -2.93 0.79 2.64; C17 -2.02 -1.20 2.11; H18 -3.17 -1.93 1.54; C19 1.68 -0.78 1.62; O20 2.65 -1.39 2.11; C21 0.11 1.84 1.61; O22 0.08 2.99 2.10; Ru(s) 0.23 -1.46 0.00; Ru(s) -1.15 0.92 0.01; Ru(s) 1.58 0.90 0.16; Ru(s) -2.47 -1.43 0.07; Ru(s) 2.98 -1.47 -0.02; Ru(s) 0.22 3.31 -0.03; H(l) 0.21 -4.55 1.04; H(l) -3.81 2.48 1.04; H(l) 4.27 2.48 1.03"}}, "run_times": ["a search for a fragment's layers with the learned potential PET-MAD (138 atoms): 2,236 s on 16 vCPUs (AMD EPYC).", "anneals by molecular dynamics, and relaxations with a learned potential, and not DFT (112 atoms): 96 s on one shared H100.", "relaxations with a learned potential, and not DFT (112 atoms): 1 s on one shared H100.", "rev-vdW-DF2 relaxation of a slab in our DFT code, 4 runs (112 atoms): 59 to 76 s each on 16 vCPUs (AMD EPYC).", "rev-vdW-DF2 single point on a slab in our DFT code, with a search for lower electronic states, 3 runs (112 atoms): 41 to 809 s each on 16 vCPUs (AMD EPYC).", "a search for a fragment's poses with the learned potential PET-MAD (122 atoms): 853 s on 16 vCPUs (AMD EPYC).", "a search for a step's saddles with the learned potential PET-MAD, 2 runs (122 to 134 atoms): 487 to 788 s each on 16 vCPUs (AMD EPYC).", "a search for a fragment's poses among spectators with the learned potential PET-MAD (134 atoms): 1,351 s on 16 vCPUs (AMD EPYC).", "rev-vdW-DF2 search for a saddle and its ends in our DFT code, with the learned potential PET-MAD choosing the steps (134 atoms): 1,237 s on 16 vCPUs (AMD EPYC).", "r²SCAN+rVV10 single point on a slab in our DFT code, with a search for lower electronic states, 2 runs (112 to 134 atoms): 263 to 503 s each on 16 vCPUs (AMD EPYC, Intel Xeon).", "optB88-vdW single point on a slab in our DFT code, with a search for lower electronic states, 2 runs (112 to 134 atoms): 121 to 183 s each on 16 vCPUs (AMD EPYC, Intel Xeon).", "RPBE single point on a slab in our DFT code, with a search for lower electronic states, 2 runs (112 to 134 atoms): 62 to 113 s each on 16 vCPUs (AMD EPYC).", "a run of our DFT code that needed more memory (134 atoms): 3,047 s on 16 vCPUs (Intel Xeon).", "rev-vdW-DF2 single point on a slab in our DFT code, with a search for lower electronic states (134 atoms): 725 s on 32 vCPUs (Intel Xeon).", "rev-vdW-DF2 force constants of an adsorbate by finite differences in our DFT code, 4 runs (134 atoms): 1,565 to 4,206 s each on 16 vCPUs (AMD EPYC, Intel Xeon)."]}